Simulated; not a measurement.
{"series": "AlF2I*, on the clean faces of conductors", "what_changes": "the face", "about": "These values are gathered from the members' own records, and the series may have further members that aren't given here. A pair of members is compared in the methods that have both. The methods disagree on it if two put it in opposite orders, each by more than any stated margin, and it's otherwise too close to tell if one is within that margin. Signs are counted likewise. A percentage is null where the mean size is within the margin. Agreement between methods doesn't show that they're right.", "quantities": [{"quantity": "the energy of AlF2I(g) → AlF2I*, in eV", "methods_and_checks": ["Plane-wave PAW DFT. rev-vdW-DF2 made the structures and vibrations, from starts that learned potentials proposed, and r²SCAN+rVV10, optB88-vdW and RPBE are single points on those structures. optB88-vdW is close kin to rev-vdW-DF2, so their agreement shows little, and RPBE has no dispersion, so it binds large fragments too weakly. A star marks what is adsorbed. Each fragment is alone in its cell on a clean face, where a film that grows is crowded and rough. Energies are electronic, with no zero-point energy unless they say so. Against 9 binding energies of H, O and small molecules on Ru, Rh and Ir, derived from measurements, the mean absolute error was 0.33 eV (29% of the mean size) in rev-vdW-DF2, 0.49 (43%) in r²SCAN+rVV10, 0.33 (29%) in optB88-vdW and 0.29 (25%) in RPBE. In rev-vdW-DF2, all of them were too strong. RPBE's error is mostly that of NH₃ and two alkanes, which it binds too weakly or not at all. In rev-vdW-DF2, 7 differences between them of over 0.2 eV (0.61 on average) were 25% off, and 100% had the right sign. So rev-vdW-DF2 missed our pass mark (0.2 eV and 25%, with differences under 50% off and 85% right in sign). Trends between faces are barely tested. No measured case had a halogen, a precursor or a large ligand, or was on Mo or a compound. In all 26 whole reactions that were checked against tabulated enthalpies (of metal halides, carbonyls and RuO₄), all four methods put the way from the gaseous precursor to the film too far uphill, by a mean 1.6 to 1.9 eV a molecule (47% to 57% of the mean size). Their spread doesn't show this error, and how it's shared among the steps is unknown."], "members": [{"member": "Al₃Ta(110)", "rev-vdW-DF2": -2.52, "r²SCAN+rVV10": -2.78, "optB88-vdW": -2.54, "RPBE": -1.75}, {"member": "Al₃Ti(110)", "rev-vdW-DF2": -2.28, "r²SCAN+rVV10": -2.5, "optB88-vdW": -2.3, "RPBE": -1.53}, {"member": "CoAl(110)", "note": "It has a pose 1.02 eV lower in rev-vdW-DF2 that counts as broken, though its Al–I distance is only 3.45 Å, so its energy depends on where a bond is taken to end. In DFT 4 of its 6 starts didn't stay whole, and the lowest of those became AlF2* + I*, so this minimum may be a high and short-lived one, whose energy is no guide to how strongly the face binds it.", "rev-vdW-DF2": -1.91, "r²SCAN+rVV10": -2.08, "optB88-vdW": -1.99, "RPBE": -1.12}, {"member": "D0₂₃-ZrAl₃(110)", "rev-vdW-DF2": -2.43, "r²SCAN+rVV10": -2.65, "optB88-vdW": -2.44, "RPBE": -1.71}, {"member": "IrAl(110)", "note": "It has a pose 0.24 eV lower in rev-vdW-DF2 that counts as broken, though its Al–I distance is only 3.50 Å, so its energy depends on where a bond is taken to end. In DFT 2 of its 5 starts didn't stay whole, and the lowest of those became AlF2* + I*, so this minimum may be a high and short-lived one, whose energy is no guide to how strongly the face binds it.", "rev-vdW-DF2": -2.63, "r²SCAN+rVV10": -2.95, "optB88-vdW": -2.63, "RPBE": -1.71}, {"member": "NiAl(100)", "rev-vdW-DF2": -2.9, "r²SCAN+rVV10": -3.16, "optB88-vdW": -2.97, "RPBE": -2.12}, {"member": "NiAl(110)", "note": "It is 0.14 eV higher in rev-vdW-DF2 in the lowest pose found with no bond past the usual limit.", "rev-vdW-DF2": -2.08, "r²SCAN+rVV10": -2.46, "optB88-vdW": -2.03, "RPBE": -1.09}, {"member": "Ni₂Al₃(10-11)", "rev-vdW-DF2": -2.7, "r²SCAN+rVV10": -2.89, "optB88-vdW": -2.79, "RPBE": -2.03}, {"member": "RhAl(110)", "note": "It has a pose 0.78 eV lower in rev-vdW-DF2 that counts as broken, though its Al–I distance is only 3.48 Å, so its energy depends on where a bond is taken to end. In DFT 3 of its 4 starts didn't stay whole, and the lowest of those became AlF2* + I*, so this minimum may be a high and short-lived one, whose energy is no guide to how strongly the face binds it.", "rev-vdW-DF2": -2.04, "r²SCAN+rVV10": -2.3, "optB88-vdW": -2.13, "RPBE": -1.26}, {"member": "γ-TiAl(110)", "rev-vdW-DF2": -2.28, "r²SCAN+rVV10": -2.54, "optB88-vdW": -2.31, "RPBE": -1.59}], "agreement": {"margin": 0.05, "all methods but RPBE": {"on_each_member's_sign": {"agree": 10, "disagree": 0}, "on_each_pair's_order": {"agree": 40, "disagree": 2, "too_close_to_tell": 3}}, "all methods": {"on_each_member's_sign": {"agree": 10, "disagree": 0}, "on_each_pair's_order": {"agree": 37, "disagree": 2, "too_close_to_tell": 6}}, "r²SCAN+rVV10 against rev-vdW-DF2": {"on_each_member's_sign": {"agree": 10, "disagree": 0}, "on_each_pair's_order": {"agree": 41, "disagree": 1, "too_close_to_tell": 3}, "mean_difference": -0.254, "mean_absolute_difference_as_percent_of_the_mean_size": 10.7, "mean_absolute_difference_in_changes_between_members_as_percent_of_their_mean_size": 18.2}, "optB88-vdW against rev-vdW-DF2": {"on_each_member's_sign": {"agree": 10, "disagree": 0}, "on_each_pair's_order": {"agree": 42, "disagree": 0, "too_close_to_tell": 3}, "mean_difference": -0.036, "mean_absolute_difference_as_percent_of_the_mean_size": 1.9, "mean_absolute_difference_in_changes_between_members_as_percent_of_their_mean_size": 14.0}, "RPBE against rev-vdW-DF2": {"on_each_member's_sign": {"agree": 10, "disagree": 0}, "on_each_pair's_order": {"agree": 39, "disagree": 0, "too_close_to_tell": 6}, "mean_difference": 0.786, "mean_absolute_difference_as_percent_of_the_mean_size": 33.1, "mean_absolute_difference_in_changes_between_members_as_percent_of_their_mean_size": 28.8}}}]}